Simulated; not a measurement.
{"formula": "Tl4MgBr6", "space_group": "P4/mnc", "property": "relaxed structure and formation energy", "method": {"name": "r²SCAN+rVV10", "program": "our DFT code"}, "notes": ["A learned potential took the relaxation's first steps, and DFT finished it. No distortion of lower symmetry was looked for, except any that an order of spins or orbitals brings, so the crystal may be unstable against one.", "The values with spin–orbit coupling rest on a further run, with no atom moved. All the others leave it out. In our tests on six compounds, our DFT code and VASP differed by 0.01 eV per atom on average in the coupling's effect on the formation energy.", "The hull is built from a list of measured and predicted phases of these elements, in the same method. Most of those were relaxed by a learned potential and then loosely by DFT, which in a few left the potential's cell as it was.", "Without spin–orbit coupling, which lowers free atoms of Tl, Pb, Bi and Po, the cohesive energy is too high.", "A label such as Br1 counts that element's sites, in the structure's order.", "The formation energy is relative to hcp Tl, hcp Mg and solid Br₂.", "Our list of phases has no other structure of this formula, so none was compared.", "Without spin–orbit coupling, the gap in r²SCAN+rVV10 of a halide of Tl or Pb is typically about 10% too narrow.", "With spin–orbit coupling a gap in r²SCAN+rVV10 is usually too narrow, so it needn't be nearer the real one than the gap without."], "values": {"formation_energy_eV_per_atom": -1.163, "energy_above_hull_meV_per_atom": 5, "cohesive_energy_eV_per_atom": 2.99, "band_gap_eV": 2.78, "gap_is_direct": true, "least_direct_gap_eV": 2.78, "density_g_per_cm3": 6.48, "volume_Å3_per_atom": 30.77, "magnetic_order": "none", "formation_energy_with_spin_orbit_eV_per_atom": -1.1, "band_gap_with_spin_orbit_eV": 2.49, "least_direct_gap_with_spin_orbit_eV": 2.49, "dimensions_of_bonding": 3, "is_polar": false, "nearest_neighbours_Å": {"Mg–Br": 2.62, "Tl–Br": 3.23}, "neighbours": {"Tl": "8 Br (6 at 3.23 to 3.39 and 2 at 3.81 Å) and 1 Tl at 3.51 Å", "Mg": "6 Br (2 at 2.62 and 4 at 2.76 Å) [MgBr₆ octahedron]", "Br1": "1 Mg at 2.62 Å and 4 Tl at 3.28 Å", "Br2": "1 Mg at 2.76 Å and 6 Tl (2 at 3.23, 2 at 3.39 and 2 at 3.81 Å)"}, "lowest_mixture_of_other_formulas": [{"formula": "TlBr", "space_group": "Pm-3m", "share_of_atoms": 0.545, "formation_energy_eV_per_atom": -0.954, "structure_is_from": "the Materials Project"}, {"formula": "TlMgBr3", "space_group": "Pnma", "share_of_atoms": 0.455, "formation_energy_eV_per_atom": -1.424, "structure_is_by_analogy": true}], "energy_above_that_mixture_meV_per_atom": 5}, "structure": {"cell": {"a": 8.535, "c": 9.292}, "sites": [["Tl", "8g", 0.1454, 0.6454, 0.25], ["Mg", "2a", 0, 0, 0], ["Br", "4e", 0, 0, 0.2823], ["Br", "8h", 0.1374, 0.2924, 0]], "relaxed_in": "r²SCAN+rVV10", "before_relaxation": {"source": "a guess, made by putting other elements into another crystal's structure, and relaxing or resizing it with learned potentials", "space_group": "P4/mnc", "cell": {"a": 8.716, "c": 9.463}, "sites": [["Tl", "8g", 0.1513, 0.6513, 0.25], ["Mg", "2a", 0, 0, 0], ["Br", "4e", 0, 0, 0.2796], ["Br", "8h", 0.129, 0.2872, 0]]}}, "notes_on_the_results": {"notes": ["Through its 8 Br, Tl shares faces with 7 Tl and 2 Mg, edges with 2 Tl, and corners with 10 Tl and 2 Mg. Through its 6 Br, Mg shares faces with 8 Tl, and corners with 8 Tl.", "The relaxed crystal is itself among the listed phases, one built by analogy with a form of Tl₄HgBr₆.", "No moments survive from a start with parallel spins.", "The band gap is direct, at Γ."], "on_the_method": {"known_error": "On compounds with a large volume per atom in our tests, it missed measured formation enthalpies by 0.06 eV per atom and volumes by 1.7% on average. Its competing phases and elements may have used any of our builds. Put on one zero, their energies agreed within 0.13 meV per atom in nine of ten, but about one magnetic run in fifty ended in another state."}}, "run_times": {"relaxation_and_ground_state": ["The learned potential PET-MAD, first guess at the structure, which DFT may not use (22 atoms): 11 s on 4 vCPUs (AMD EPYC).", "Our DFT code, r²SCAN+rVV10 single point (22 atoms, 3×3×3 k-mesh, spin-polarised): 10 s on 16 vCPUs (Intel Xeon).", "Our DFT code, r²SCAN+rVV10 single point (22 atoms, 3×3×3 k-mesh): 9 s on 4 vCPUs (AMD EPYC).", "Our DFT code, r²SCAN+rVV10 relaxation, 2 runs (22 atoms): 17 s (3×3×3 k-mesh, 7 steps) and 25 s (54 k-points, 2 steps) on 16 vCPUs (Intel Xeon).", "Our DFT code, r²SCAN+rVV10 single point with band energies, 2 runs (22 atoms, 3×3×3 k-mesh): 14 s (bands at 18 k-points) and 24 s (bands at 52 k-points) on 16 vCPUs (Intel Xeon).", "Our DFT code, r²SCAN+rVV10 single point with band energies (22 atoms, 3×3×3 k-mesh, bands at 5 k-points): 25 s on 4 vCPUs (Intel Xeon).", "Our DFT code, r²SCAN+rVV10+SOC single point with band energies, 2 runs (22 atoms, 3×3×3 k-mesh): 19 s (with a search for the band edges over many further k-points) and 23 s (bands at 12 k-points) on 16 vCPUs (Intel Xeon).", "Together these used 38 vCPU-minutes."]}}